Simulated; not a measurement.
{"formula": "Zr2RhGa", "space_group": "P2_1/m", "property": "electric field gradients and quadrupole couplings", "method": {"name": "r²SCAN", "program": "dft", "known_error": "In our tests on 74 crystals, 83 quadrupole couplings of various elements lay typically 10% from the measured ones, and within 25% four times in five, though small ones can be far off."}, "notes": ["The gradients are for atoms at rest. Vzz is the tensor's principal value of largest size. A coupling is the size of eQVzz/h, for the isotope's tabulated quadrupole moment Q (Stone, IAEA, INDC(NDS)-0833, 2021). A site's number counts its element's sites in the structure's order."], "caution": "Some of these results are doubtful; see the notes after them.", "structure": {"cell": {"a": 5.544, "b": 4.181, "c": 7.018, "beta": 111.38}, "sites": [["Zr", "2e", 0.2003, 0.25, 0.4355], ["Zr", "2e", 0.2277, 0.25, 0.9158], ["Rh", "2e", 0.6524, 0.25, 0.2954], ["Ga", "2e", 0.6796, 0.25, 0.7894]], "relaxed_in": "r²SCAN", "starting_structure": "a calculated one from the Alexandria database"}, "values": {"sites": {"Zr1": {"Vzz_1e21_V_per_m2": -2.09, "asymmetry": 0.07, "isotope": "91Zr", "quadrupole_coupling_size_MHz": 8.91, "highest_NQR_line_MHz": 2.67}, "Zr2": {"Vzz_1e21_V_per_m2": 1.5, "asymmetry": 0.96, "isotope": "91Zr", "quadrupole_coupling_size_MHz": 6.4, "highest_NQR_line_MHz": 1.7}, "Rh": {"Vzz_1e21_V_per_m2": 9.87, "asymmetry": 0.04}, "Ga": {"Vzz_1e21_V_per_m2": 7.3, "asymmetry": 0.31, "Vzz_axis": "at 88° to its shortest bond (to Rh)", "isotope": "69Ga", "quadrupole_coupling_size_MHz": 30.2, "highest_NQR_line_MHz": 15.3}}}, "ground_state": {"method": "r²SCAN", "program": "dft", "energy_above_hull_meV_per_atom": 66, "magnetic_order": "none"}, "notes_on_the_results": {"notes": ["By Löwdin's projections, Ga's p orbital along the axis of Vzz holds 0.85 electrons, and the two across it 0.93 each on average. These counts move charge from anions to cations, so they compare only between sites with like neighbours, and to about 0.03 electron. In our tests an imbalance of under 0.2 electron followed the gradient poorly.", "At Zr1, Zr2 and Rh, a coarser mesh of k-points may change the gradient by up to a quarter, or by 0.04 × 10²¹ V/m² where it is small.", "Where the asymmetry is near 1, Vzz's sign and axis say little."]}, "run_times": {"this_property": ["r²SCAN single point with electric field gradients, 2 runs (8 atoms): 19 s (1,188 k-points) and 29 s (2,600 k-points) on 16 vCPUs (AMD EPYC).", "r²SCAN single point (8 atoms, 560 k-points): 13 s on 16 vCPUs (AMD EPYC).", "Together these used 16 vCPU-minutes."]}}